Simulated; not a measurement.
{"formula": "ZnTe", "space_group": "F-43m", "property": "the electronic and static permittivities, Born charges and optical vibrations at Γ", "method": {"name": "the dielectric response, starting from the crystal as relaxed in PBE+D3", "program": "our DFT code", "run_in": "PBE+D3", "as_run": ["Our DFT code calculated the response to a field and the vibrations at Γ by perturbation theory in PBE+D3, for the relaxed crystal. The k-mesh may be coarse for the vibrations. It wasn't refined further, since a small error in their forces would change the static permittivity by under 4%."], "by_quantity": ["birefringence: PBE+D3, of the electrons alone, at long wavelengths; in size", "refractive index: PBE+D3, of the electrons alone, at long wavelengths"], "in_general": "Perturbation theory gives the electronic permittivity and, except in most magnets, the Born charges. Where it can't take the ground state's functional, another stands in. Harmonic vibrations give the ions' part. Against measurements, r²SCAN's electronic permittivity was typically 5% off (HSE06's 2%), at worst 31% high or 66% low, and the top frequency 3%. Across 120 crystals, r²SCAN's static permittivity was typically 4% off below 20, and 21% above. Our DFT code gives the electrons' response and force constants. A repeat uses VASP. Our own scripts take slopes where runs give only forces or Berry phases, impose symmetry and sum rules, find the modes, and apply Gonze and Lee's formulas.", "caveats": ["In our tests r²SCAN's ε∞ was 7% above measurement in GaAs, but 29% in Cu₂O, whose band edge has d states."]}, "caution": "Some of these results are doubtful; see the notes after them.", "structure": {"cell": {"a": 6.086}, "sites": [["Zn", "4a", 0, 0, 0], ["Te", "4c", 0.25, 0.25, 0.25]], "relaxed_in": "PBE+D3", "starting_structure": "a measured one from the Crystallography Open Database"}, "values": {"electronic_permittivity": 8.88, "static_permittivity": 11.3, "refractive_index": 2.98, "birefringence": 0, "lowest_optical_vibration_at_Γ_in_cm⁻¹": 182, "highest_vibration_at_Γ_without_the_longitudinal_shift_in_cm⁻¹": 182, "highest_vibration_at_Γ_with_the_longitudinal_shift_in_cm⁻¹": 205}, "notes_on_the_results": {"notes": ["Our DFT code calculated the response to a field and the vibrations at Γ by perturbation theory in PBE+D3, for the relaxed crystal. The k-mesh may be coarse for the vibrations. It wasn't refined further, since a small error in their forces would change the static permittivity by under 4%.", "Electronic permittivity ε∞, with the ions held: 8.88. Well below the gap and above the vibrations, the mean gives a refractive index of 2.980. In PBE+D3, whose gaps are usually too narrow, the least direct gap is only 1.29 eV, so the index and the figures that follow from it may be too large. In our tests r²SCAN's ε∞ was 7% above measurement in GaAs, but 29% in Cu₂O, whose band edge has d states.", "Born charges in e, as means over directions: Zn +2.00, Te −2.00.", "Static permittivity, with the ions free and the cell held: 11.3. The ions' part comes from the vibration at 182 cm⁻¹, whose kinetic energy is 66% Zn and 34% Te.", "Optical vibrations at Γ, without the longitudinal shift, in cm⁻¹: 182* (×3). Those marked * are infrared-active. With the field that a long polar wave brings, the highest frequency in any direction is 205 cm⁻¹."], "on_the_method": {"caveats": ["In PBE+D3, whose gaps are usually too narrow, the least direct gap is only 1.29 eV, so the index and the figures that follow from it may be too large."]}}, "run_times": {"this_calculation": ["Our DFT code, PBE+D3 DFPT Γ-point phonons, permittivity and Born charges with their ground state (2 atoms, 7×7×7 k-mesh, 10×10×10 non-uniform k-mesh for the field's response in a reduced basis): 14 s on 4 vCPUs (AMD EPYC)."]}}